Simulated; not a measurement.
{"formula": "Li3(NH2)2I", "space_group": "Cmc2_1", "property": "electric field gradients and quadrupole couplings", "method": {"name": "r²SCAN", "program": "dft", "known_error": "In our tests on 74 crystals, 83 quadrupole couplings of various elements lay typically 10% from the measured ones, and within 25% four times in five, though small ones can be far off."}, "notes": ["The gradients are for atoms at rest. Vzz is the tensor's principal value of largest size. A coupling is the size of eQVzz/h, for the isotope's tabulated quadrupole moment Q (Stone, IAEA, INDC(NDS)-0833, 2021). A site's number counts its element's sites in the structure's order.", "Spin–orbit coupling is left out, which can move the gradients at and beside I. In our tests it moved some heavy elements' by next to nothing, and Bi's in Bi₂Se₃ by over half.", "Our tests had no ²H, and no ¹⁴N in a molecule. Where water or a CH₃, NH₃ or NH₄ group turns, a measured coupling is an average, and can be far smaller.", "The remaining notes are on the crystal's structure and ground state.", "The gap in r²SCAN is typically 20 to 30% too narrow, by our tests."], "caution": "Some of these results are doubtful; see the notes after them.", "structure": {"cell": {"a": 7.175, "b": 12.222, "c": 11.476}, "sites": [["Li", "4a", 0, 0.0595, 0], ["Li", "4a", 0, 0.1403, 0.1838], ["Li", "8b", 0.1581, 0.0458, 0.7345], ["Li", "8b", 0.2294, 0.3988, 0.0674], ["N", "4a", 0, 0.0365, 0.3487], ["N", "4a", 0, 0.1497, 0.6316], ["N", "8b", 0.2302, 0.0641, 0.1045], ["H", "4a", 0, 0.1732, 0.546], ["H", "4a", 0, 0.2237, 0.6724], ["H", "8b", 0.1105, 0.0865, 0.3669], ["H", "8b", 0.1836, 0.4021, 0.6655], ["H", "8b", 0.2034, 0.4088, 0.5311], ["I", "4a", 0, 0.3084, 0.907], ["I", "4a", 0, 0.35, 0.2855]], "relaxed_in": "r²SCAN", "starting_structure": "a calculated one from the Materials Project"}, "values": {"sites": {"Li1": {"Vzz_1e21_V_per_m2": -0.28, "asymmetry": 0.77, "isotope": "7Li", "quadrupole_coupling_size_MHz": 0.274, "highest_NQR_line_MHz": 0.15}, "Li2": {"Vzz_1e21_V_per_m2": 0.138, "asymmetry": 0.8, "isotope": "7Li", "quadrupole_coupling_size_MHz": 0.134, "highest_NQR_line_MHz": 0.074}, "Li3": {"Vzz_1e21_V_per_m2": -0.1, "asymmetry": 0.8, "isotope": "7Li", "quadrupole_coupling_size_MHz": 0.097, "highest_NQR_line_MHz": 0.053}, "Li4": {"Vzz_1e21_V_per_m2": 0.32, "asymmetry": 0.37, "isotope": "7Li", "quadrupole_coupling_size_MHz": 0.309, "highest_NQR_line_MHz": 0.158}, "N1": {"Vzz_1e21_V_per_m2": -6.93, "asymmetry": 0.88, "isotope": "14N", "quadrupole_coupling_size_MHz": 3.42, "highest_NQR_line_MHz": 3.33}, "N2": {"Vzz_1e21_V_per_m2": -6.6, "asymmetry": 0.93, "isotope": "14N", "quadrupole_coupling_size_MHz": 3.26, "highest_NQR_line_MHz": 3.21}, "N3": {"Vzz_1e21_V_per_m2": -7.1, "asymmetry": 0.82, "isotope": "14N", "quadrupole_coupling_size_MHz": 3.51, "highest_NQR_line_MHz": 3.35}, "H1": {"Vzz_1e21_V_per_m2": 3.69, "asymmetry": 0.07, "isotope": "2H", "quadrupole_coupling_size_MHz": 0.255, "highest_NQR_line_MHz": 0.196}, "H2": {"Vzz_1e21_V_per_m2": 3.75, "asymmetry": 0.11, "isotope": "2H", "quadrupole_coupling_size_MHz": 0.259, "highest_NQR_line_MHz": 0.202}, "H3": {"Vzz_1e21_V_per_m2": 3.64, "asymmetry": 0.1, "isotope": "2H", "quadrupole_coupling_size_MHz": 0.252, "highest_NQR_line_MHz": 0.195}, "H4": {"Vzz_1e21_V_per_m2": 3.7, "asymmetry": 0.13, "isotope": "2H", "quadrupole_coupling_size_MHz": 0.255, "highest_NQR_line_MHz": 0.2}, "H5": {"Vzz_1e21_V_per_m2": 3.67, "asymmetry": 0.13, "isotope": "2H", "quadrupole_coupling_size_MHz": 0.254, "highest_NQR_line_MHz": 0.199}, "I1": {"Vzz_1e21_V_per_m2": -4.05, "asymmetry": 0.23, "Vzz_axis": "at 85° to its shortest bond (to Li)", "isotope": "127I", "quadrupole_coupling_size_MHz": 67.5, "highest_NQR_line_MHz": 20.0}, "I2": {"Vzz_1e21_V_per_m2": -4.93, "asymmetry": 0.5, "Vzz_axis": "at 45° to its shortest bond (to Li)", "isotope": "127I", "quadrupole_coupling_size_MHz": 82.0, "highest_NQR_line_MHz": 23.6}}}, "ground_state": {"method": "r²SCAN", "program": "dft", "energy_above_hull_meV_per_atom": 29, "magnetic_order": "none"}, "notes_on_the_results": {"notes": ["By Löwdin's projections, I1's p orbital along the axis of Vzz holds 1.90 electrons, and the two across it 1.87 each on average; I2's p orbital along the axis of Vzz holds 1.89 electrons, and the two across it 1.87 each on average. These counts move charge from anions to cations, so they compare only between sites with like neighbours, and to about 0.03 electron. In our tests an imbalance of under 0.2 electron followed the gradient poorly.", "Where the asymmetry is near 1, Vzz's sign and axis say little.", "The remaining notes are on the crystal's structure and ground state.", "The crystal's relaxation moved far from the starting structure.", "The competing phase LiI in space group P6_3mc has its ions in tetrahedra, and isn't the usual form, which is rock salt."]}, "run_times": {"this_property": ["r²SCAN single point with electric field gradients (40 atoms, 96 k-points): 22 s on 16 vCPUs (Intel Xeon).", "r²SCAN single point (40 atoms, 96 k-points): 29 s on 16 vCPUs (Intel Xeon).", "Together these used 14 vCPU-minutes."]}}